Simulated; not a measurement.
{"formula": "LaMgIr2Ge2", "space_group": "P-3m1", "property": "Bader charges", "method": {"name": "r²SCAN, with Bader's analysis of the density", "program": "our DFT code", "known_error": "In our tests on over 100 crystals, our DFT code's and VASP's mean charges of an element differed by 0.01 e in the median, and by about 0.3 e at most, in perchlorates, where our DFT code's match a calculation with all the electrons."}, "notes": ["A Bader charge is not an oxidation state: in a salt it's usually smaller, and in an alloy it also counts how the atoms share the space.", "Our own script averages the atoms' charges, and gives any maximum of the density on a bond between two like atoms of a non-metal or metalloid to those atoms.", "Electrons between the atoms, as in an electride, count as an atom's unless the density has a maximum there.", "The values leave out spin–orbit coupling."], "caution": "The crystal's structure or ground state is in some doubt; see the notes after the results.", "values": {"mean_charges_e": {"La": 1.64, "Mg": 1.63, "Ir": -1.55, "Ge": -0.09}, "mean_basin_volumes_Å3": {"La": 21.7, "Mg": 5.3, "Ir": 25.9, "Ge": 17.7}}, "structure": {"cell": {"a": 4.325, "c": 7.045}, "sites": [["La", "1a", 0, 0, 0], ["Mg", "1b", 0, 0, 0.5], ["Ir", "2d", "1/3", "2/3", 0.3095], ["Ge", "2d", "1/3", "2/3", 0.6941]], "relaxed_in": "r²SCAN", "starting_structure": "a calculated one from the Alexandria database"}, "ground_state": {"method": "r²SCAN", "program": "our DFT code", "energy_above_hull_meV_per_atom": 76, "magnetic_order": "none"}, "notes_on_the_results": {"notes": ["The remaining notes are on the crystal's structure and ground state.", "Started from a learned potential's guess instead, DFT relaxes the crystal into another form, with space group P-3m1 and 18.85 Å³ per atom, which is 40 meV per atom lower, and which the energy above the hull doesn't count."]}, "run_times": {"this_property": ["Our DFT code, r²SCAN single point with Bader charges (6 atoms, 972 k-points): 22 s on 4 vCPUs (AMD EPYC)."]}}